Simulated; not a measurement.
{"formula": "Ag2SiS3", "space_group": "P2_1/c", "property": "Seebeck coefficient against doping and temperature", "of": {"carriers": "electrons"}, "method": {"name": "Boltzmann equation at a constant relaxation time, on HSE06's bands with spin–orbit coupling, as our own script fitted them to its levels and r²SCAN's", "program": "The DFT code and BoltzTraP2 26.3.1", "known_error": "In our only tests with gaps over 1 eV in r²SCAN, on three oxides and TiCoSb, whose gaps reach 2.2 eV, it fell short of all 14 measured coefficients, typically by a third. Our checks add no k-points between the lines that a note describes, so a value can occasionally be off by several times what they show, above all where many bands cross near an edge, as in a supercell."}, "notes": ["Each mass is that of one parabolic band with as many electrons and the same conductivity or Seebeck coefficient.", "The values without an axis are for grains of all orientations side by side. In so low a symmetry the axes are the conductivity's principal ones, which are found anew at each doping and temperature.", "While one sign of carrier conducts, the coefficient depends on how the relaxation time changes with energy, and not on its length. The second set of values has scattering in proportion to the density of states, which in doped crystals missed measurements by more, nearly always falling short, and sometimes had the wrong sign.", "Doping only moves the Fermi level in the static crystal's bands, which is crude at 10²¹ per cm³. Phonon drag and polarons are left out, and whether the crystal can be so doped or so heated isn't calculated.", "The remaining notes are on the crystal's structure and ground state.", "r²SCAN puts Cu's and Ag's filled d levels too high, so such a compound's gap is typically 0.6 to 1.1 eV too narrow, and can close."], "caution": "Some of these results are doubtful; see the notes after them.", "structure": {"cell": {"a": 6.64, "b": 6.655, "c": 13.234, "beta": 118.14}, "sites": [["Ag", "4e", 0.0109, 0.1094, 0.3932], ["Ag", "4e", 0.2572, 0.5299, 0.7519], ["Si", "4e", 0.3441, 0.6547, 0.4992], ["S", "4e", 0.0582, 0.7493, 0.3481], ["S", "4e", 0.3483, 0.1704, 0.0204], ["S", "4e", 0.3896, 0.7024, 0.1494]], "relaxed_in": "r²SCAN", "starting_structure": "a calculated one from the Materials Project"}, "values": {"net_doping_per_cm3": [1e+18, 1e+19, 1e+20, 1e+21], "seebeck_coefficient_microvolt_per_K": {"300 K": [-325, -146, -40, null], "600 K": [-417, -226, -78, null], "900 K": [-473, -279, -116, null]}, "seebeck_coefficient_with_scattering_by_density_of_states_microvolt_per_K": {"300 K": [-279, -106, -17, null], "600 K": [-364, -176, -37, null], "900 K": [-414, -221, -58, null]}, "seebeck_coefficient_by_axis_microvolt_per_K": {"best conducting": {"300 K": [-325, -146, -40, null], "600 K": [-417, -226, -79, null], "900 K": [-474, -280, -118, null]}, "second": {"300 K": [-325, -145, -39, null], "600 K": [-416, -225, -76, null], "900 K": [-471, -277, -113, null]}, "third": {"300 K": [-326, -146, -40, null], "600 K": [-417, -226, -78, null], "900 K": [-474, -280, -116, null]}}, "conductivity_over_relaxation_time_1e18_per_ohm_m_s": {"300 K": [0.1, 0.98, 8.2, null], "600 K": [0.095, 0.93, 8.0, null], "900 K": [0.088, 0.86, 7.5, null]}, "conductivity_over_relaxation_time_by_axis_1e18_per_ohm_m_s": {"best conducting": {"300 K": [0.11, 1.1, 9.0, null], "600 K": [0.1, 1.0, 8.7, null], "900 K": [0.095, 0.94, 8.2, null]}, "second": {"300 K": [0.1, 0.99, 8.2, null], "600 K": [0.095, 0.93, 7.9, null], "900 K": [0.088, 0.86, 7.4, null]}, "third": {"300 K": [0.091, 0.89, 7.6, null], "600 K": [0.086, 0.85, 7.3, null], "900 K": [0.08, 0.79, 6.9, null]}}, "fermi_level_above_the_conduction_band_bottom_eV": {"300 K": [-0.03, 0.05, 0.26, null], "600 K": [-0.12, 0.01, 0.25, null], "900 K": [-0.23, -0.04, 0.22, null]}, "conductivity_mass_in_electron_masses": {"300 K": [0.28, 0.29, 0.34, null], "600 K": [0.3, 0.3, 0.35, null], "900 K": [0.32, 0.33, 0.37, null]}, "seebeck_mass_in_electron_masses": {"300 K": [0.27, 0.27, 0.29, null], "600 K": [0.28, 0.28, 0.29, null], "900 K": [0.28, 0.29, 0.31, null]}, "highest_power_factor_over_relaxation_time_1e10_W_per_m_K2_s": {"300 K": 2.1, "600 K": 5.6, "900 K": 12}, "doping_at_that_power_factor_per_cm3": {"300 K": 1e+19, "600 K": 3e+19, "900 K": 4e+20}, "seebeck_coefficient_at_that_power_factor_microvolt_per_K": {"300 K": -136, "600 K": -139, "900 K": -75}, "with_a_coefficient_of_at_least_100_microvolt_per_K": {"highest_power_factor_over_relaxation_time_1e10_W_per_m_K2_s": {"900 K": 10}, "doping_at_that_power_factor_per_cm3": {"900 K": 7e+19}, "seebeck_coefficient_at_that_power_factor_microvolt_per_K": {"900 K": -133}}, "gap_of_these_bands_eV": 2.51}, "ground_state": {"method": "r²SCAN", "program": "dft", "energy_above_hull_meV_per_atom": 3, "magnetic_order": "none"}, "notes_on_the_results": {"notes": ["The bands are r²SCAN's, corrected by a fit to HSE06's own levels at 35 k-points. Near the edges the fit misses a point that is left out of it by about 2 meV, on average.", "The bands have a gap of 2.51 eV, against a gap of 1.83 eV in r²SCAN with spin–orbit coupling.", "Within 0.3 eV of their bottom, the conduction bands have minima at Γ (one valley).", "The sums count the calculated bands' states within 1.2 eV of the band edges, with BoltzTraP2's limit on the Fermi function's argument (fd._FD_XMAX) set to 60. For the second set, our script finds the mean squared velocity at each energy in bins of 0.005 meV, on up to eight randomly shifted k-meshes.", "BoltzTraP2 interpolated the bands from 832 k-points that symmetry leaves distinct, and misses further points near the edges by about 1 meV. The crystal's lattice planes lie up to 11.7 Å apart, so each k-point near a band edge was put on a line of 16 across the zone, at right angles to those planes. As a check, the sums were repeated with lines of half as many, and with a Fourier series that is smoother from one line to the next, each time with other random shifts. That changes the given tables of Seebeck coefficients and conductivities by 1% or less, with a coefficient's size taken as at least 86 μV/K and at most 500.", "A null Seebeck coefficient at one doping is where the Fermi level would lie over 0.5 eV beyond the gap, which wasn't calculated.", "The highest power factor is sought among the dopings of 10¹⁷ to 10²¹ per cm³ that give the coefficient the carriers' own sign, and leave the Fermi level within 0.5 eV of the gap. At 900 K it is still rising at one of those limits. At 900 K its coefficient is under 100 μV/K in size, so the carriers' own conduction of heat would leave a poor thermoelectric.", "The remaining notes are on the crystal's structure and ground state.", "Learned potentials relaxed some other structures of this formula and put them higher, and DFT didn't calculate them, so one may still be lower."]}, "run_times": {"this_property": ["r²SCAN+SOC single point with band energies, 16 runs (24 atoms, 18 k-points): from 25 s (bands at 5 k-points) to 2.8 min (bands at 62 k-points) on 16 vCPUs, summing to 26 min.", "Gaussian-process model of a hybrid's correction to the bands, 3 runs: 2 s each on 4 vCPUs (AMD EPYC), summing to 6 s.", "HSE06+SOC single point with band energies, 5 runs (24 atoms, 8 k-points, bands at 6 k-points, light settings): 2.5 to 3.0 min each on 32 vCPUs (AMD EPYC), summing to 13 min.", "BoltzTraP2, band interpolation and Boltzmann transport, 3 runs (24 atoms, 14 bands): from 8 s (422 irreducible k-points) to 20 s (832 irreducible k-points) on 4 vCPUs (AMD EPYC), summing to 46 s.", "BoltzTraP2, band interpolation and search for valleys (24 atoms, 14 bands, 154 irreducible k-points): 2 s on 4 vCPUs (AMD EPYC).", "Together these used 14 vCPU-hours."]}}